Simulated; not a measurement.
{"formula": "BaAgMgF6", "space_group": "C2/m", "property": "magnetic ground state among collinear orders", "method": {"name": "r²SCAN", "program": "dft", "known_error": "On insulators without a U in our tests, it told rightly whether a magnet has a net moment or is an antiferromagnet in 124 of 135, missed measured ordered moments by 0.4 μB on average, and gave an order to 9 of 22 that really have none. Its competing phases and elements may have used any of our builds. Put on one zero, their energies agreed within 0.13 meV per atom in nine of ten, but about one magnetic run in fifty ended in another state."}, "notes": ["The moments are spins alone, and a site's is that within a sphere whose radius is about 0.4 of its atom's shortest bond.", "A label such as F3 counts that element's sites, in the structure's order."], "caution": "Some of these results are doubtful; see the notes after them.", "structure": {"cell": {"a": 11.56, "b": 7.124, "c": 7.409, "beta": 118.92}, "sites": [["Ag", "4e", 0.25, 0.25, 0], ["Ba", "4i", 0.3465, 0, 0.6105], ["Mg", "2a", 0, 0, 0], ["Mg", "2c", 0, 0, 0.5], ["F", "4i", 0.0653, 0, 0.8026], ["F", "4i", 0.3656, 0, 0.1314], ["F", "8j", 0.1333, 0.202, 0.1413], ["F", "8j", 0.1339, 0.1906, 0.5452]], "relaxed_in": "r²SCAN", "starting_structure": "a calculated one from the Alexandria database"}, "values": {"magnetic_order": "antiferromagnetic", "kind_of_order_is_decided_in_this_method": true, "net_moment_μB_per_formula_unit": 0.0, "site_moments_μB": {"Ag": [0.56, -0.56], "F3": [0.1, -0.1]}, "list_of_orders_from_another_structure_or_filling": [{"order": "spins opposed in all of the Ag–Ag pairs at 3.56 Å and half at 6.34 Å", "energy_meV_per_magnetic_atom": -10.5}, {"order": "spins opposed in all of the Ag–Ag pairs at 3.56 Å and none at 6.34 Å", "energy_meV_per_magnetic_atom": -10.2}, {"order": "the ground state's order (spins opposed in all of the Ag–Ag pairs at 3.56 Å and all at 6.34 Å)", "energy_meV_per_magnetic_atom": -10.0}, {"order": "spins opposed in half of the Ag–Ag pairs at 3.56 Å and half at 6.34 Å", "energy_meV_per_magnetic_atom": -5.7}, {"order": "parallel spins", "energy_meV_per_magnetic_atom": 0}]}, "ground_state": {"method": "r²SCAN", "program": "dft", "energy_above_hull_meV_per_atom": 45}, "notes_on_the_results": {"notes": ["By their coarse meshes of k-points, the list's energies can be several meV off.", "The runs in the list of orders had another structure, spin state or filling of the orbitals than the ground state, so their energies don't measure the coupling of its spins.", "The crystal's relaxation began in space group Imma with 18 atoms in the primitive cell, and didn't keep that symmetry.", "Spins are opposed in all of the Ag–Ag pairs at 3.56 Å. The spins form alternating (110) layers, 2.9 Å apart.", "This is the lowest state found from 16 collinear starts. The list's distances and energies, per Ag, are from rougher runs with fewer k-points, on one structure from earlier in the search, far from the final one. With the two compared states relaxed and with the full k-points, this state lies 9.3 meV per Ag below parallel spins. The list leaves out further states, from −0.4 up.", "Parallel spins gain 246 meV per Ag by a distortion that changes the crystal's symmetry, to which an opposed order led, and the comparison allows for that.", "Without a U, the gap in r²SCAN of a compound with moments on an open d shell can be several times too narrow."]}}